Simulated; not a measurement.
{"step": "iPr-amd* → CH3CH(CH3)NCCH3* + CH3CH(CH3)N*", "abbreviations": {"iPr-amd": "N,N'-diisopropylacetamidinate, C8H17N2"}, "face": "CoSi₂(110)", "about": "Part of a network of reactions for the thermal atomic layer deposition of CoSi2 on itself. The slab was cut from the crystal at rev-vdW-DF2's lattice (a = 5.349 Å), and is 7.6 Å thick, with its lowest 60% of atoms held and Co and Si outermost. In rev-vdW-DF2 its surface energy is 16% above that of the lowest face that was tried, (111), at chemical potentials midway between those of the film's equilibria with its two neighbouring solids. In rev-vdW-DF2's tests of this slab with Cl, CO and an adatom, a finer k-mesh than the energies' moved an energy of adsorption by up to 0.03 eV (1.8%), a wider cell (where the site was the same) by 0.02 eV (1.3%), and more held layers by 0.03 eV (1.8%), where the percentages are of those energies' mean size.", "method": "Plane-wave PAW DFT in our DFT code. rev-vdW-DF2 made the structures and vibrations, from starts that learned potentials proposed, and r²SCAN+rVV10, optB88-vdW and RPBE are single points on those structures. optB88-vdW is close kin to rev-vdW-DF2, so their agreement shows little, and RPBE has no dispersion, so it binds large fragments too weakly. A star marks what is adsorbed. Each fragment is alone in its cell on a clean face, where a film that grows is crowded and rough. Energies are electronic, with no zero-point energy unless they say so. The slab is Co40Si80, with its lowest 72 atoms held, in a cell of 1.62 nm² by 25 Å, with a dipole correction. Its k-mesh is 2×2 shifted for structures and 2×2 shifted for energies, which are extrapolated from a Gaussian smearing of 0.2 eV. Each energy had a search for lower electronic states. rev-vdW-DF2's also tested for a magnet, and the other methods have spin only where it found one. Wavenumbers are with the slab held still, so by the reduced mass the stretch of a bond to one of its atoms is too low, by up to about half where that atom is much the lighter. Reactants and products are each at their lowest found, and apart, from runs that aren't among those timed here. Atoms count as bonded within 1.22 times the sum of their covalent radii plus 0.1 Å, and hollows of different stacking aren't told apart.", "search": "The learned potential PET-MAD began 18 scans and 40 guesses with the bonds half made, and refined the lowest, which it also tried at 24 other places. Another learned potential climbed from 32 copies of the lowest tops. DFT tried 3 of the lowest paths, and a lower one may exist. Moves between sites and conformers are taken to be faster than the step. One calculator jumped between all these structures, which is the likely cause of any warning on its trajectory's energy.", "known_errors": ["Against 15 barriers of small molecules on Ru, Rh, Ir and NiAl, derived from measurements (three are those of functionals that match molecular beams, one of them RPBE), the mean absolute error was 0.41 eV (46% of the mean size) in rev-vdW-DF2, 0.50 (55%) in r²SCAN+rVV10, 0.35 (39%) in optB88-vdW and 0.16 (18%) in RPBE. On average rev-vdW-DF2 put the 7 from the gas 0.56 eV (77%) too low, the 5 splittings on the surface 0.29 eV (31%) too low and the 3 recombinations 0.28 eV (22%) too high. In rev-vdW-DF2, 29 differences between them of over 0.2 eV (0.87 on average) were 58% off, and 86% had the right sign. So rev-vdW-DF2 missed our pass mark (0.2 eV and 25%, with differences under 50% off and 85% right in sign). RPBE met it. Trends between faces are barely tested. No measured case had a halogen, a precursor or a large ligand, or was on Mo or a silicide.", "A random 162 steps were searched again on PET-MAD alone, about three times as hard and from another seed. In rev-vdW-DF2 its top was over 0.1 eV lower (about 14% of a typical barrier) in 24, and that much higher in 11. Only 10 of the lower ones were converged saddles that lead to the products, and those were at most 0.5 eV lower.", "As a test of the program alone, VASP made r²SCAN+rVV10 single points on the same structures for 1099 steps of smaller fragments without spin. Its barriers differed from our DFT code's by a mean 0.004 eV (0.6% of their mean size), and by at most 0.03."], "outcome": "The top is a saddle that was converged on DFT's forces, with a negative curvature along its mode. DFT relaxations from its two sides gave the structures before and after it. Those could stop at 0.05 eV/Å, so either may be a shelf and no true minimum.", "top_above_the_reactants_eV": {"rev-vdW-DF2": 0.7, "r²SCAN+rVV10": 0.62, "optB88-vdW": 0.71, "RPBE": 0.91, "range": "0.29 eV, 39% of their mean size (0.09 eV without RPBE)"}, "reaction_energy_eV": {"rev-vdW-DF2": -1.03, "r²SCAN+rVV10": -1.13, "optB88-vdW": -1.13, "RPBE": -1.1, "range": "0.10 eV, 9% of their mean size (0.10 eV without RPBE)", "signs": "agree"}, "rates": {"about": "By transition-state theory, at kT/h over the highest in free energy of the top and the two sides, with no tunnelling, diffusion or count of equivalent paths. Where two fragments meet, a constant is per site, and is to be multiplied by both coverages. The adsorbate's atoms vibrate harmonically on a rigid slab, with imaginary modes and those under 50 cm⁻¹ raised to that, which understates the entropy of what is loosely bound.", "°C": [200, 300, 400], "forward": {"rev-vdW-DF2_zero_point_change_to_the_top_eV": -0.1, "rev-vdW-DF2_prefactor_over_the_top_at_300_°C_per_s": "1.7e+12", "log10_rate_constant_per_s": {"rev-vdW-DF2": [5.8, 7.0, 7.8], "r²SCAN+rVV10": [6.7, 7.7, 8.4], "optB88-vdW": [5.7, 6.9, 7.7], "RPBE": [3.5, 5.1, 6.2], "range": [3.2, 2.6, 2.2], "range_without_RPBE": [1.0, 0.8, 0.7]}}, "backward": {"rev-vdW-DF2_zero_point_change_to_the_top_eV": -0.01, "rev-vdW-DF2_prefactor_over_the_top_at_300_°C_per_s": "6.5e+11", "log10_rate_constant_per_s": {"rev-vdW-DF2": [-6.6, -3.4, -1.1], "r²SCAN+rVV10": [-6.7, -3.5, -1.2], "optB88-vdW": [-7.8, -4.4, -2.0], "RPBE": [-9.6, -5.9, -3.3], "range": [3.0, 2.5, 2.2], "range_without_RPBE": [1.2, 1.0, 0.9]}}}, "in_rev-vdW-DF2": {"apart": {"iPr-amd*": "N to 1 Co; N to 1 Si", "CH3CH(CH3)N*": "N to 2 Si", "CH3CH(CH3)NCCH3*": "C to 1 Si; N to 1 Si"}, "along_the_path": {"before": {"eV_against_the_top_on_the_structures_mesh": -0.37, "parting_C5–N6_Å": 1.45, "bonded": "C to 1 Co; N to 1 Co and 1 Si; N to 1 Si"}, "top": {"eV_against_the_top_on_the_structures_mesh": 0.0, "parting_C5–N6_Å": 1.94, "bonded": "C to 1 Co; N to 1 Co and 1 Si; N to 1 Si"}, "after": {"eV_against_the_top_on_the_structures_mesh": -0.22, "parting_C5–N6_Å": 2.6, "bonded": "C to 1 Co; N to 1 Co and 1 Si; N to 1 Si"}}, "at_the_top": {"bonds_to_the_slab_Å": {"C5–Co(s)": [1.93], "N6–Si(s)": [1.77], "N6–Co(s)": [2.04], "N17–Si(s)": [1.79]}, "own_bonds_Å": {"C1–C5": 1.5, "N6–C7": 1.48, "C7–C9": 1.53, "C7–C13": 1.53, "C5–N17": 1.35, "N17–C18": 1.49, "C18–C20": 1.53, "C18–C24": 1.53}, "bader_charge_e": -1.54, "bader_charges_e": {"C1": 0.04, "C5": 0.42, "N6": -1.33, "C7": 0.32, "C9": 0.02, "C13": 0.02, "N17": -1.44, "C18": 0.32, "C20": 0.02, "C24": 0.02}, "work_function_eV": {"clean": 5.1, "with_it": 4.33}, "d_band_centre_of_the_bonded_atoms_when_clean_eV": -1.15, "largest_move_of_a_slab_atom_Å": 0.29, "wavenumbers_cm-1": "289i 59 82 90 91 106 112 166 198 209 213 219 240 245 264 291 302 324 343 355 398 417 454 497 537 619 697 819 831 892 897 902 920 925 949 965 988 1084 1088 1102 1110 1116 1145 1161 1275 1284 1300 1319 1338 1343 1348 1362 1367 1396 1413 1414 1422 1425 1429 1437 1442 1444 1453 1461 2759 2892 2930 2932 2937 2939 2946 2993 2995 2998 3000 3006 3010 3014 3023 3025 3084", "structure_Å": "C1 0.00 0.00 3.06; H2 -0.49 -0.34 3.98; H3 1.05 -0.33 3.09; H4 -0.01 1.09 3.02; C5 -0.60 -0.60 1.82; N6 -2.37 0.13 1.50; C7 -3.15 1.09 2.33; H8 -3.72 1.74 1.63; C9 -4.16 0.30 3.16; H10 -3.65 -0.34 3.89; H11 -4.83 0.99 3.69; H12 -4.78 -0.35 2.52; C13 -2.37 2.05 3.22; H14 -1.94 1.54 4.10; H15 -3.07 2.81 3.59; H16 -1.57 2.57 2.68; N17 -0.57 -1.94 1.63; C18 -0.70 -3.01 2.65; H19 -0.77 -3.93 2.04; C20 0.53 -3.16 3.54; H21 0.60 -2.37 4.30; H22 1.45 -3.14 2.94; H23 0.49 -4.13 4.06; C24 -2.00 -2.89 3.44; H25 -1.99 -2.02 4.11; H26 -2.14 -3.79 4.06; H27 -2.87 -2.81 2.77; Co(s) -0.84 0.41 0.19; Si(s) -3.06 -0.62 0.06; Si(s) -1.05 -2.08 -0.09"}}, "notes": ["Whatever has over nine atoms other than H is in a wider cell than the rest. Each energy is taken against its own cell's clean slab."], "run_times": ["a search for a fragment's poses with the learned potential PET-MAD (147 atoms): 1,376 s on 16 vCPUs (Intel Xeon).", "a search for a step's saddles with the learned potential PET-MAD (147 atoms): 3,736 s on 16 vCPUs (Intel Xeon).", "rev-vdW-DF2 search for a saddle and its ends in our DFT code, with the learned potential PET-MAD choosing the steps (147 atoms): 1,157 s on 16 vCPUs (Intel Xeon).", "rev-vdW-DF2 relaxation of a slab in our DFT code (120 atoms): 55 s on 16 vCPUs (AMD EPYC).", "rev-vdW-DF2 single point on a slab in our DFT code, with a search for lower electronic states, 3 runs (120 to 147 atoms): 35 to 629 s each on 16 vCPUs (AMD EPYC, Intel Xeon).", "r²SCAN+rVV10 single point on a slab in our DFT code, with a search for lower electronic states, 2 runs (120 to 147 atoms): 338 to 339 s each on 16 vCPUs (AMD EPYC, Intel Xeon).", "optB88-vdW single point on a slab in our DFT code, with a search for lower electronic states, 2 runs (120 to 147 atoms): 44 to 102 s each on 16 vCPUs (AMD EPYC, Intel Xeon).", "RPBE single point on a slab in our DFT code, with a search for lower electronic states, 2 runs (120 to 147 atoms): 92 to 142 s each on 16 vCPUs (Intel Xeon).", "searches for saddles and their ends with a learned potential, and not DFT (147 atoms): 27 s on one shared H100.", "rev-vdW-DF2 force constants of an adsorbate by finite differences in our DFT code, 5 runs (147 atoms): 680 to 1,475 s each on 16 vCPUs (AMD EPYC, Intel Xeon)."]}